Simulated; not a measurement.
{"formula": "FeRh3", "space_group": "I4/mmm", "property": "plasma frequency and Fermi velocity", "method": {"name": "r²SCAN", "program": "The DFT code and BoltzTraP2 26.3.1", "known_error": "In our tests on 28 metals, its plasma frequencies missed the measured ones by 13% in the median and were mostly too high, most of all in the magnets Fe and FeSn, at 1.7 and 2.6 times the measured."}, "notes": ["BoltzTraP2 interpolated the bands from 1586 irreducible k-points. The sums over the Fermi surface are at 300 K, without spin–orbit coupling. The plasma frequency is Drude's, unscreened. All electrons are taken to have one mean free path λ, which isn't calculated. Correlations that make electrons heavier are left out.", "These are the figures of the magnetic order that is given, and can change much with that order.", "The remaining notes are on the crystal's structure and ground state.", "r²SCAN puts the magnetic metals Cr, Fe and Co too low in energy beside many of their compounds, so one that has been made can seem unstable, most of all where that element is among its competing phases.", "r²SCAN can give a metal moments that are too large, or that the real one lacks, and can choose the wrong order."], "structure": {"cell": {"a": 3.779, "c": 15.119}, "sites": [["Fe", "4e", 0, 0, 0.1239], ["Rh", "4c", 0, 0.5, 0], ["Rh", "4d", 0, 0.5, 0.25], ["Rh", "4e", 0, 0, 0.3744]], "relaxed_in": "r²SCAN", "starting_structure": "a calculated one from the Alexandria database"}, "values": {"plasma_frequency_eV": 3.78, "rms_fermi_velocity_1e5_m_per_s": 2.99, "resistivity_times_mean_free_path_1e-16_ohm_m2": 11.6, "lowest_plasma_frequency_eV": 2.5, "highest_plasma_frequency_eV": 4.28, "resistivity_times_mean_free_path_along_best_axis_1e-16_ohm_m2": 9.35, "resistivity_times_mean_free_path_along_worst_axis_1e-16_ohm_m2": 22.7}, "ground_state": {"method": "r²SCAN", "program": "dft", "energy_above_hull_meV_per_atom": 23, "magnetic_order": "antiferromagnetic"}, "notes_on_the_results": {"notes": ["The plasma frequency is 4.28 eV in the ab plane and 2.50 along c, with a root mean square of 3.78. On their own k-mesh, these sums have 0.82 states per eV and atom at the Fermi level.", "The resistivity times λ is 9.35 × 10⁻¹⁶ Ω m² in the ab plane and 22.7 along c, with a harmonic mean of 11.6."]}, "run_times": {"this_property": ["r²SCAN single point with band energies, 19 runs (16 atoms, 392 k-points, spin-polarised): from 14 s (bands at 45 k-points) to 63 s (bands at 299 k-points) on 16 vCPUs (AMD EPYC), summing to 14 min.", "BoltzTraP2, band interpolation and Boltzmann transport, 5 runs (16 atoms): from 5 s (34 bands, 45 irreducible k-points) to 28 s (36 bands, 1,586 irreducible k-points) on 4 vCPUs (AMD EPYC), summing to 54 s.", "Together these used 3.9 vCPU-hours."]}}